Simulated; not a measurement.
{"step": "Rh(PF3)2* + AlH3Cl* → RhH(PF3)2* + AlH2Cl*", "face": "Rh(111)", "about": "Part of a network of reactions for the thermal atomic layer deposition of Rh on itself. The slab was cut from the crystal at rev-vdW-DF2's lattice (a = 3.811 Å), and is 6.6 Å thick, with its lowest 50% of atoms held. In rev-vdW-DF2's tests of this slab with Cl, CO and an adatom, a finer k-mesh than the energies' moved an energy of adsorption by up to 0.01 eV (0.6%), a wider cell (where the site was the same) by 0.04 eV (2.1%), and more held layers by 0.06 eV (3.0%), where the percentages are of those energies' mean size. The clean slab has no moment in rev-vdW-DF2, but r²SCAN+rVV10 has a magnetic state that is 3 meV an atom lower, which isn't used.", "method": "Plane-wave PAW DFT in our DFT code. rev-vdW-DF2 made the structures and vibrations, from starts that learned potentials proposed, and r²SCAN+rVV10, optB88-vdW and RPBE are single points on those structures. optB88-vdW is close kin to rev-vdW-DF2, so their agreement shows little, and RPBE has no dispersion, so it binds large fragments too weakly. A star marks what is adsorbed. Each fragment is alone in its cell on a clean face, where a film that grows is crowded and rough. Energies are electronic, with no zero-point energy unless they say so. The slab is Rh64, with its lowest 32 atoms held, in a cell of 1.01 nm² by 25 Å, with a dipole correction. Its k-mesh is 2×2 shifted for structures and 3×3 shifted for energies, which are extrapolated from a Gaussian smearing of 0.2 eV. Each energy had a search for lower electronic states. rev-vdW-DF2's also tested for a magnet, and the other methods have spin only where it found one. Reactants and products are each at their lowest found, and apart, from runs that aren't among those timed here.", "search": "The learned potential PET-MAD began 36 scans and 80 guesses with the bonds half made, and refined the lowest.", "known_errors": ["Against 9 binding energies of H, O and small molecules on Ru, Rh and Ir, derived from measurements, the mean absolute error was 0.33 eV (29% of the mean size) in rev-vdW-DF2, 0.49 (43%) in r²SCAN+rVV10, 0.33 (29%) in optB88-vdW and 0.29 (25%) in RPBE. In rev-vdW-DF2, all of them were too strong. RPBE's error is mostly that of NH₃ and two alkanes, which it binds too weakly or not at all. In rev-vdW-DF2, 7 differences between them of over 0.2 eV (0.61 on average) were 25% off, and 100% had the right sign. So rev-vdW-DF2 missed our pass mark (0.2 eV and 25%, with differences under 50% off and 85% right in sign). Trends between faces are barely tested. No measured case had a halogen, a precursor or a large ligand, or was on Mo or a compound.", "In all 26 whole reactions that were checked against tabulated enthalpies (of metal halides, carbonyls and RuO₄), all four methods put the way from the gaseous precursor to the film too far uphill, by a mean 1.6 to 1.9 eV a molecule (47% to 57% of the mean size). Their spread doesn't show this error, and how it's shared among the steps is unknown.", "A random 162 steps were searched again on PET-MAD alone, about three times as hard and from another seed. In rev-vdW-DF2 its top was over 0.1 eV lower (about 14% of a typical barrier) in 24, and that much higher in 11. Only 10 of the lower ones were converged saddles that lead to the products, and those were at most 0.5 eV lower.", "As a test of the program alone, VASP made r²SCAN+rVV10 single points on the same structures for 1099 steps of smaller fragments without spin. Its barriers differed from our DFT code's by a mean 0.004 eV (0.6% of their mean size), and by at most 0.03."], "outcome": "Its barrier is unknown, which doesn't show that the step is slow. The search with the potential found no path from these reactants to these products.", "reaction_energy_eV": {"rev-vdW-DF2": -0.14, "r²SCAN+rVV10": -0.22, "optB88-vdW": -0.13, "RPBE": 0.02, "range": "0.24 eV, 188% of their mean size (0.09 eV without RPBE)", "signs": "too near zero to tell"}, "doubts": ["Some of these results are doubtful; see the notes after them."], "notes_on_the_results": {"doubts": ["AlH2Cl* is 0.78 eV higher in rev-vdW-DF2 in the lowest pose found with no bond past the usual limit.", "RhH(PF3)2* has a ligand that touches its Rh only by another atom than the usual P, which is 3.41 Å away."]}, "run_times": ["a search for a fragment's poses with the learned potential PET-MAD (109 atoms): 1,075 s on 16 vCPUs (AMD EPYC).", "a search for a step's saddles with the learned potential PET-MAD (114 atoms): 5,379 s on 16 vCPUs (Intel Xeon)."]}